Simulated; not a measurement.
{"formula": "Fr2AmCl8", "space_group": "C2/m", "property": "relaxed structure and formation energy", "method": {"name": "r²SCAN+rVV10", "program": "dft", "known_error": "On compounds of Pa to Cm in our tests, with or without rVV10, it missed over 50 measured formation enthalpies by 0.07 to 0.08 eV per atom and 147 volumes by 2.2% on average."}, "notes": ["DFT took every step of the relaxation. No distortion of lower symmetry was looked for, except any that an order of spins or orbitals brings, so the crystal may be unstable against one.", "The values with spin–orbit coupling rest on a further run, with no atom moved and the spins started along c. All the others leave it out. With Pa to Cm we haven't tested the coupling's effect on the formation energy against measurement, and it can differ much between functionals and between programs.", "The hull is built from a list of measured and predicted phases of these elements, in the same method. Most of those were relaxed by a learned potential and then loosely by DFT, which in a few left the potential's cell as it was.", "The density takes Am's mass number as 243.", "A label such as Cl1 counts that element's sites, in the structure's order.", "Our list of phases has no other structure of this formula, so none was compared.", "Nearly all the compounds of Am and Fr from which the hull is built are copies of like elements' compounds, so a missing competing phase is likelier than usual.", "A partly filled 5f shell has several states in r²SCAN, and a calculation can end in one that is up to 0.1 eV per atom above the lowest, with another gap and another ranking of the magnetic orders. In our tests against measurement, r²SCAN bound trivalent americium too weakly, by about 0.8 eV for each Am atom, and tetravalent by 0.4. So it can make americium divalent where it really isn't.", "The moments on americium are the spins alone, without the orbital moment. In trivalent americium, the usual kind, the orbital moment cancels the spin, so americium may really have no moment.", "Francium and americium have no stable isotopes, so this crystal is radioactive.", "Its gap is called direct or indirect in the zone of the magnetic cell, which is twice as large as the crystal's primitive cell and folds its bands. r²SCAN puts the filled 5f levels of americium too high and the empty ones too low, so the real gap may be much wider than r²SCAN's, as it was by 1.5 to 2 eV in our tests of three dioxides.", "r²SCAN+rVV10 can choose the wrong magnetic order, or give one to a crystal that really has none."], "caution": "Some of these results are doubtful; see the notes after them.", "values": {"formation_energy_eV_per_atom": -1.795, "energy_above_hull_meV_per_atom": 36, "band_gap_eV": 0.89, "gap_is_direct": false, "least_direct_gap_eV": 0.93, "density_g_per_cm3": 4.23, "volume_Å3_per_atom": 34.75, "magnetic_order": "antiferromagnetic", "kind_of_order_is_decided_in_this_method": false, "net_moment_μB_per_formula_unit": 0.0, "formation_energy_with_spin_orbit_eV_per_atom": -1.824, "band_gap_with_spin_orbit_eV": 0.83, "dimensions_of_bonding": 3, "is_polar": false, "nearest_neighbours_Å": {"Cl–Cl": 2.05, "Am–Cl": 2.56, "Fr–Cl": 3.59}, "neighbours": {"Fr": "12 Cl (8 at 3.59 to 3.76 and 4 at 4.22 to 4.24 Å) [1 more Cl at 5.08 Å]", "Am": "6 Cl (4 at 2.56 and 2 at 2.68 Å) [AmCl₆ octahedron, angles 87 to 93°]", "Cl1": "1 Am at 2.68 Å and 3 Fr (1 at 3.60 and 2 at 3.71 Å)", "Cl2": "1 Cl at 2.05 Å and 3 Fr (1 at 3.76 and 2 at 4.24 Å)", "Cl3": "1 Am at 2.56 Å and 3 Fr (1 at 3.59, 1 at 3.65 and 1 at 4.22 Å)"}, "lowest_mixture_of_other_formulas": [{"formula": "Fr2AmCl6", "space_group": "P-3m1", "share_of_atoms": 0.818, "formation_energy_eV_per_atom": -2.192, "structure_is_by_analogy": true}, {"formula": "Cl2", "space_group": "Cmce", "share_of_atoms": 0.182, "formation_energy_eV_per_atom": -0.207, "structure_is_from": "the Materials Project"}], "energy_above_that_mixture_meV_per_atom": 36}, "structure": {"cell": {"a": 13.038, "b": 7.184, "c": 8.965, "beta": 114.42}, "sites": [["Fr", "4i", 0.267, 0, 0.7343], ["Am", "2a", 0, 0, 0], ["Cl", "4i", 0.1721, 0, 0.2962], ["Cl", "4i", 0.4139, 0, 0.4507], ["Cl", "8j", 0.0879, 0.2523, 0.8884]], "relaxed_in": "r²SCAN+rVV10", "before_relaxation": {"source": "a guess, made by putting other elements into another crystal's structure, with its cell estimated from like compounds, by learned potentials and a fit to DFT's volumes", "space_group": "C2/m", "cell": {"a": 14.024, "b": 7.566, "c": 8.821, "beta": 119.34}, "sites": [["Fr", "4i", 0.2455, 0, 0.7469], ["Am", "2a", 0, 0, 0], ["Cl", "4i", 0.1807, 0, 0.3092], ["Cl", "4i", 0.4188, 0, 0.456], ["Cl", "8j", 0.0816, 0.2432, 0.8855]]}}, "notes_on_the_results": {"notes": ["The search for the band edges with spin–orbit coupling has an SCF of its own, which ended 74 meV per atom below a first run's. So the values with the coupling are the search's.", "The formation energy is relative to bcc Fr (a calculated form, as the solid has never been made), double hcp Am (antiferromagnetic in r²SCAN+rVV10, unlike the real metal) and Cl₂ molecules.", "The magnetic order is undecided, since the lowest states are too close to rank with confidence. The spins lie 7.2 Å or more apart and hardly couple, so they would be paramagnetic at all but the lowest temperatures.", "The gap depends on the order: in r²SCAN+rVV10 and on the same k-points, another state, with a net moment of 5.0 μB per formula unit, has a gap that is 0.08 eV narrower."]}, "run_times": {"relaxation_and_ground_state": ["r²SCAN+rVV10 single point (11 atoms, 3×3×3 k-mesh, spin-polarised): 2.6 min on 4 vCPUs (Intel Xeon).", "r²SCAN+rVV10 single point, 18 runs (spin-polarised): from 15 s (11 atoms, 4×4×4 k-mesh, light settings) to 3.8 min (22 atoms, 64 k-points) on 16 vCPUs, summing to 19 min.", "r²SCAN+rVV10 relaxation, 2 runs (11 atoms, 48 k-points, spin-polarised): 70 s (2 steps) and 9.7 min (15 steps) on 16 vCPUs (Intel Xeon).", "r²SCAN+rVV10 single point with band energies, 4 runs (22 atoms, spin-polarised): from 79 s (64 k-points, bands at 60 k-points) to 6.3 min (64 k-points, bands at 112 k-points) on 16 vCPUs, summing to 15 min.", "r²SCAN+rVV10+SOC single point with band energies, 2 runs (22 atoms, 18 k-points): 27 min (bands at 11 k-points) and 77 min (with a search for the band edges over many further k-points) on 16 vCPUs.", "Together these used 40 vCPU-hours."]}}